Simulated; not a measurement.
{"formula": "BaRe2O8·H2O", "space_group": "P-1", "property": "spin–orbit splittings at the band edges", "method": {"name": "r²SCAN with spin–orbit coupling", "program": "dft", "known_error": "In our tests on 11 semiconductors with no atom heavier than tellurium, r²SCAN's split-off energies were typically 5% under the measured ones (in Carrier and Wei, arXiv:cond-mat/0403409), while its gaps are usually too narrow, and its spin splittings have had only one test against measurement (Sakano et al., arXiv:1205.3005)."}, "notes": ["The bands, and so the gap, were made self-consistent with spin–orbit coupling, with no atom moved.", "The crystal has an inversion, which with time reversal keeps every level twofold, so no band's spins are split.", "Coordinates of k are in the reciprocal axes of the conventional cell.", "The remaining notes are on the crystal's structure and ground state.", "The gap in r²SCAN is typically 20 to 30% too narrow, by our tests."], "structure": {"cell": {"a": 7.324, "b": 7.461, "c": 15.476, "alpha": 90.22, "beta": 95.51, "gamma": 91.1}, "sites": [["Ba", "2i", 0.2234, 0.3026, 0.3633], ["Ba", "2i", 0.2273, 0.6716, 0.8625], ["Re", "2i", 0.2322, 0.7925, 0.4945], ["Re", "2i", 0.2372, 0.1924, 0.9863], ["Re", "2i", 0.273, 0.6329, 0.1457], ["Re", "2i", 0.3179, 0.3465, 0.6499], ["O", "2i", 0.0116, 0.915, 0.7549], ["O", "2i", 0.0795, 0.861, 0.5659], ["O", "2i", 0.0802, 0.162, 0.0617], ["O", "2i", 0.1255, 0.6296, 0.4269], ["O", "2i", 0.1413, 0.3212, 0.9014], ["O", "2i", 0.1518, 0.4743, 0.201], ["O", "2i", 0.1973, 0.5161, 0.6948], ["O", "2i", 0.2059, 0.6144, 0.0364], ["O", "2i", 0.248, 0.3231, 0.5413], ["O", "2i", 0.2392, 0.8498, 0.1803], ["O", "2i", 0.2796, 0.1427, 0.6994], ["O", "2i", 0.2986, -0.0107, 0.9453], ["O", "2i", 0.3013, 0.9706, 0.4335], ["O", "2i", 0.42, 0.7036, 0.5547], ["O", "2i", 0.4309, 0.2966, 0.0373], ["O", "2i", 0.4492, 0.6058, 0.3396], ["O", "2i", 0.4954, 0.4085, 0.8389], ["O", "2i", 0.4842, 0.1434, 0.2437], ["H", "2i", 0.0589, 0.0067, 0.2108], ["H", "2i", 0.0909, 0.9967, 0.7255], ["H", "2i", 0.4043, 0.0629, 0.207], ["H", "2i", 0.4375, 0.9409, 0.723]], "relaxed_in": "r²SCAN", "starting_structure": "a measured one from the Crystallography Open Database"}, "values": {"r²SCAN_gap_without_the_coupling_eV": 4.53, "r²SCAN_gap_with_the_coupling_eV": 4.5, "valence_top_at": "zone-boundary point k = (0.5, 0, 0)", "conduction_bottom_at": "near k = (0.33, −0.46, 0.42)", "valence_spin_splitting_meV": 0, "valence_spin_splitting_coefficient_α_eV_Å": 0, "conduction_spin_splitting_meV": 0, "conduction_spin_splitting_coefficient_α_eV_Å": 0}, "ground_state": {"method": "r²SCAN", "program": "dft", "energy_above_hull_meV_per_atom": 0, "magnetic_order": "none"}, "notes_on_the_results": {"notes": ["Without the coupling, neither edge is a threefold level that lies clear of the other bands, so no split-off energy is given."]}, "run_times": {"this_property": ["r²SCAN+SOC single point with band energies (56 atoms, 12 k-points, with a search for the band edges over many further k-points): 65 s on 16 vCPUs (AMD EPYC)."]}}